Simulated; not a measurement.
{"formula": "Cs2CaSnBr6", "space_group": "Fm-3m", "property": "electric field gradients and quadrupole couplings", "method": {"name": "r²SCAN+rVV10", "program": "dft", "known_error": "In our tests on 74 crystals, 83 quadrupole couplings of various elements lay typically 10% from the measured ones, and within 25% four times in five, though small ones can be far off."}, "notes": ["The gradients are for atoms at rest. Vzz is the tensor's principal value of largest size. A coupling is the size of eQVzz/h, for the isotope's tabulated quadrupole moment Q (Stone, IAEA, INDC(NDS)-0833, 2021).", "Spin–orbit coupling is left out, which can move the gradients at and beside Sn. In our tests it moved some heavy elements' by next to nothing, and Bi's in Bi₂Se₃ by over half.", "The remaining notes are on the crystal's structure and ground state.", "The gap of a halide in r²SCAN+rVV10 is typically 25 to 35% too narrow, by our tests."], "values": {"sites": {"Cs": {"Vzz_1e21_V_per_m2": 0.0}, "Ca": {"Vzz_1e21_V_per_m2": 0.0}, "Sn": {"Vzz_1e21_V_per_m2": 0.0}, "Br": {"Vzz_1e21_V_per_m2": 13.9, "asymmetry": 0.0, "Vzz_axis": "along ⟨100⟩ (along its bonds to Ca and Sn)", "isotope": "79Br", "quadrupole_coupling_size_MHz": 104, "highest_NQR_line_MHz": 51.8}}}, "structure": {"cell": {"a": 11.473}, "sites": [["Cs", "8c", 0.25, 0.25, 0.25], ["Ca", "4a", 0, 0, 0], ["Sn", "4b", 0.5, 0.5, 0.5], ["Br", "24e", 0.2466, 0, 0]], "relaxed_in": "r²SCAN+rVV10", "starting_structure": "a calculated one from the Alexandria database"}, "ground_state": {"method": "r²SCAN+rVV10", "program": "dft", "energy_above_hull_meV_per_atom": 24, "magnetic_order": "none"}, "notes_on_the_results": {"notes": ["Among the atoms of Br, Vzz lies along 3 different directions.", "By Löwdin's projections, Br's p orbital along the axis of Vzz holds 1.72 electrons, and the two across it 1.87 each on average. These counts move charge from anions to cations, so they compare only between sites with like neighbours, and to about 0.03 electron. In our tests an imbalance of under 0.2 electron followed the gradient poorly."]}, "run_times": {"this_property": ["r²SCAN+rVV10 single point with electric field gradients (10 atoms, 5×5×5 k-mesh): 21 s on 4 vCPUs (Intel Xeon).", "r²SCAN+rVV10 single point (10 atoms, 5×5×5 k-mesh): 24 s on 4 vCPUs (Intel Xeon).", "Together these used 3.0 vCPU-minutes."]}}